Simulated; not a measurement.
{"step": "Al(acac)Cl2* → Al(acac)Cl* + Cl*", "abbreviations": {"acac": "acetylacetonate, C5H7O2"}, "face": "η₂-CuAl(001)", "about": "Part of a network of reactions for the thermal atomic layer deposition of CuAl on itself. The slab was cut from the crystal at rev-vdW-DF2's lattice (a = 12.064, b = 4.085, c = 6.914 Å), and is 11.3 Å thick, with its lowest 70% of atoms held and Al and Cu outermost. That cell is monoclinic, with β = 124.9°. In rev-vdW-DF2 it had the lowest surface energy of 43 endings of 6 low-index faces that aren't polar, each in its smallest cell, at chemical potentials midway between those of the film's equilibria with its two neighbouring solids. In rev-vdW-DF2's tests of this slab with Cl, CO and an adatom, a finer k-mesh than the energies' moved an energy of adsorption by up to 0.02 eV (1.6%), a wider cell (where the site was the same) by 0.01 eV (1.1%), and more held layers by 0.05 eV (3.6%), where the percentages are of those energies' mean size. The film is taken to be this form of the crystal, though it may grow in another, or be amorphous.", "method": "Plane-wave PAW DFT in our DFT code. rev-vdW-DF2 made the structures and vibrations, from starts that learned potentials proposed, and r²SCAN+rVV10, optB88-vdW and RPBE are single points on those structures. optB88-vdW is close kin to rev-vdW-DF2, so their agreement shows little, and RPBE has no dispersion, so it binds large fragments too weakly. A star marks what is adsorbed. Each fragment is alone in its cell on a clean face, where a film that grows is crowded and rough. Energies are electronic, with no zero-point energy unless they say so. The slab is Al72Cu66, with its lowest 96 atoms held, in a cell of 1.48 nm² by 30 Å, with a dipole correction. Its k-mesh is 2×2 shifted for structures and 3×3 shifted for energies, which are extrapolated from a Gaussian smearing of 0.2 eV. Each energy had a search for lower electronic states. rev-vdW-DF2's also tested for a magnet, and the other methods have spin only where it found one. Wavenumbers are with the slab held still, so by the reduced mass the stretch of a bond to one of its atoms is too low, by up to about half where that atom is much the lighter. Reactants and products are each at their lowest found, and apart, from runs that aren't among those timed here. Free molecules and solids were relaxed in rev-vdW-DF2 too, in cells and meshes of their own, and each method has one cutoff for them and the slab. Atoms count as bonded within 1.22 times the sum of their covalent radii plus 0.1 Å, and hollows of different stacking aren't told apart.", "search": "The learned potential PET-MAD began 18 scans and 40 guesses with the bonds half made, and refined the lowest, which it also tried at 24 other places. Another learned potential climbed from 32 copies of the lowest tops. DFT tried 2 of the lowest paths, and a lower one may exist. Moves between sites and conformers are taken to be faster than the step. One calculator jumped between all these structures, which is the likely cause of any warning on its trajectory's energy.", "known_errors": ["Against 15 barriers of small molecules on Ru, Rh, Ir and NiAl, derived from measurements (three are those of functionals that match molecular beams, one of them RPBE), the mean absolute error was 0.41 eV (46% of the mean size) in rev-vdW-DF2, 0.50 (55%) in r²SCAN+rVV10, 0.35 (39%) in optB88-vdW and 0.16 (18%) in RPBE. On average rev-vdW-DF2 put the 7 from the gas 0.56 eV (77%) too low, the 5 splittings on the surface 0.29 eV (31%) too low and the 3 recombinations 0.28 eV (22%) too high. In rev-vdW-DF2, 29 differences between them of over 0.2 eV (0.87 on average) were 58% off, and 86% had the right sign. So rev-vdW-DF2 missed our pass mark (0.2 eV and 25%, with differences under 50% off and 85% right in sign). RPBE met it. Trends between faces are barely tested. No measured case had a halogen, a precursor or a large ligand, or was on Mo or a silicide.", "In all 26 whole reactions that were checked against tabulated enthalpies (of metal halides, carbonyls and RuO₄), all four methods put the way from the gaseous precursor to the film too far uphill, by a mean 1.6 to 1.9 eV a molecule (47% to 57% of the mean size). Their spread doesn't show this error, and how it's shared among the steps is unknown.", "A random 162 steps were searched again on PET-MAD alone, about three times as hard and from another seed. In rev-vdW-DF2 its top was over 0.1 eV lower (about 14% of a typical barrier) in 24, and that much higher in 11. Only 10 of the lower ones were converged saddles that lead to the products, and those were at most 0.5 eV lower.", "As a test of the program alone, VASP made r²SCAN+rVV10 single points on the same structures for 1099 steps of smaller fragments without spin. Its barriers differed from our DFT code's by a mean 0.004 eV (0.6% of their mean size), and by at most 0.03."], "outcome": "The top is a saddle that was converged on DFT's forces, with a negative curvature along its mode. DFT relaxations from its two sides gave the structures before and after it. Those could stop at 0.05 eV/Å, so either may be a shelf and no true minimum.", "top_above_the_reactants_eV": {"rev-vdW-DF2": 0.03, "r²SCAN+rVV10": 0.08, "optB88-vdW": 0.01, "RPBE": 0.01, "range": "0.07 eV, of values near zero (0.07 eV without RPBE)"}, "top_above_the_free_molecule_eV": {"rev-vdW-DF2": -2.35, "r²SCAN+rVV10": -2.4, "optB88-vdW": -2.59, "RPBE": -0.48, "range": "2.11 eV, 108% of their mean size (0.24 eV without RPBE)", "signs": "agree"}, "reaction_energy_eV": {"rev-vdW-DF2": -0.25, "r²SCAN+rVV10": -0.25, "optB88-vdW": -0.27, "RPBE": -0.47, "range": "0.22 eV, 71% of their mean size (0.02 eV without RPBE)", "signs": "agree"}, "rates": {"about": "By transition-state theory, at kT/h over the highest in free energy of the top and the two sides, with no tunnelling, diffusion or count of equivalent paths. Where two fragments meet, a constant is per site, and is to be multiplied by both coverages. The adsorbate's atoms vibrate harmonically on a rigid slab, with imaginary modes and those under 50 cm⁻¹ raised to that, which understates the entropy of what is loosely bound.", "°C": [200, 300, 400], "forward": {"rev-vdW-DF2_zero_point_change_to_the_top_eV": -0.01, "rev-vdW-DF2_prefactor_over_the_top_at_300_°C_per_s": "2.5e+12", "log10_rate_constant_per_s": {"rev-vdW-DF2": [12.1, 12.2, 12.2], "r²SCAN+rVV10": [11.6, 11.7, 11.8], "optB88-vdW": [12.3, 12.3, 12.4], "RPBE": [12.3, 12.3, 12.3], "range": [0.7, 0.6, 0.6], "range_without_RPBE": [0.7, 0.6, 0.6]}}, "backward": {"rev-vdW-DF2_zero_point_change_to_the_top_eV": 0.0, "rev-vdW-DF2_prefactor_over_the_top_at_300_°C_per_s": "8.1e+11", "log10_rate_constant_per_s": {"rev-vdW-DF2": [8.9, 9.4, 9.8], "r²SCAN+rVV10": [8.4, 9.0, 9.4], "optB88-vdW": [8.9, 9.4, 9.8], "RPBE": [6.8, 7.7, 8.3], "range": [2.1, 1.7, 1.5], "range_without_RPBE": [0.5, 0.4, 0.4]}}, "from_the_gas": {"about": "Of an ideal gas that is trapped at every collision, and then either leaves or takes this step, on 15 sites a nm².", "collisions_per_site_and_s_at_10_Pa": [5800.0, 5200.0, 4800.0], "log10_chance_per_collision": {"rev-vdW-DF2": [0.0, 0.0, 0.0], "r²SCAN+rVV10": [0.0, 0.0, 0.0], "optB88-vdW": [0.0, 0.0, 0.0], "RPBE": [-2.3, -3.1, -3.7], "range": [2.3, 3.1, 3.7], "range_without_RPBE": [0.0, 0.0, 0.0]}}}, "in_rev-vdW-DF2": {"apart": {"Al(acac)Cl2*": "Al to 1 Al and 1 Cu; O to 1 Al (×2); C to 1 Al; Cl to 1 Al", "Al(acac)Cl*": "Al to 2 Al and 1 Cu; O to 1 Al (×2); C to 1 Al", "Cl*": "Cl to 1 Al"}, "along_the_path": {"before": {"eV_against_the_top_on_the_structures_mesh": -0.03, "parting_Al1–Cl17_Å": 2.63, "bonded": "Al to 1 Al and 1 Cu; O to 1 Al (×2); C to 1 Al; Cl to 1 Al"}, "top": {"eV_against_the_top_on_the_structures_mesh": 0.0, "parting_Al1–Cl17_Å": 3.3, "bonded": "Al to 1 Al and 1 Cu; O to 1 Al (×2); C to 1 Al; Cl to 1 Al"}, "after": {"eV_against_the_top_on_the_structures_mesh": -0.06, "parting_Al1–Cl17_Å": 3.71, "bonded": "Al to 1 Al and 1 Cu; O to 1 Al (×2); C to 1 Al; Cl to 2 Al"}}, "at_the_top": {"bonds_to_the_slab_Å": {"Al1–Cu(s)": [2.58], "Al1–Al(s)": [2.74], "O7–Al(s)": [1.88], "C10–Al(s)": [2.14], "O15–Al(s)": [1.84], "Cl17–Al(s)": [2.25]}, "own_bonds_Å": {"C2–C6": 1.49, "Al1–O7": 1.87, "C6–O7": 1.42, "C6–C8": 1.35, "C8–C10": 1.48, "C10–C11": 1.52, "Al1–O15": 1.85, "C10–O15": 1.49, "Al1–Cl16": 2.12}, "bader_charge_e": -2.01, "bader_charges_e": {"Al1": 2.11, "C2": 0.04, "C6": 0.36, "O7": -1.44, "C8": -0.04, "C10": -0.1, "C11": 0.03, "O15": -1.44, "Cl16": -0.81, "Cl17": -0.83}, "work_function_eV": {"clean": 4.1, "with_it": 4.47}, "d_band_centre_of_the_bonded_atoms_when_clean_eV": -3.42, "largest_move_of_a_slab_atom_Å": 0.45, "wavenumbers_cm-1": "12 60 77 78 88 102 122 139 163 187 193 230 247 250 255 292 332 364 398 408 484 498 551 566 589 707 763 822 840 917 988 1007 1020 1051 1134 1159 1270 1347 1363 1409 1412 1428 1436 1628 2907 2912 2968 2969 2997 3035 3065", "structure_Å": "Al1 0.00 0.00 1.99; C2 3.47 0.91 3.52; H3 4.29 0.54 2.89; H4 3.84 1.74 4.14; H5 3.17 0.08 4.18; C6 2.31 1.34 2.69; O7 1.84 0.30 1.84; C8 1.68 2.54 2.74; H9 2.12 3.28 3.42; C10 0.46 2.97 2.03; C11 -0.45 3.81 2.92; H12 -1.35 4.12 2.38; H13 -0.77 3.24 3.81; H14 0.07 4.72 3.26; O15 -0.33 1.78 1.61; Cl16 -0.50 -0.45 4.01; Cl17 1.60 -2.89 2.14; Al(s) -0.97 1.50 -0.09; Cu(s) -1.51 -0.98 0.16; Al(s) 2.60 0.37 0.13; Al(s) 1.14 4.05 0.31; Al(s) 0.50 -2.58 0.20"}}, "notes": ["Whatever has over nine atoms other than H is in a wider cell than the rest. Each energy is taken against its own cell's clean slab.", "No barrier was sought between the gas and its adsorbed state."], "doubts": ["Some of these results are doubtful; see the notes after them."], "notes_on_the_results": {"doubts": ["On a rigid slab the saddle has no imaginary mode, so its lowest one is left out of the rates."]}, "run_times": ["a search for a fragment's poses with the learned potential PET-MAD (155 atoms): 1,625 s on 16 vCPUs (AMD EPYC).", "a search for a step's saddles with the learned potential PET-MAD (155 atoms): 995 s on 16 vCPUs (AMD EPYC).", "rev-vdW-DF2 search for a saddle and its ends in our DFT code, with the learned potential PET-MAD choosing the steps (155 atoms): 813 s on 16 vCPUs (AMD EPYC).", "rev-vdW-DF2 relaxation of a slab in our DFT code (138 atoms): 83 s on 16 vCPUs (AMD EPYC).", "rev-vdW-DF2 single point on a slab in our DFT code, with a search for lower electronic states, 3 runs (138 to 155 atoms): 58 to 892 s each on 16 vCPUs (AMD EPYC, Intel Xeon).", "r²SCAN+rVV10 single point on a slab in our DFT code, with a search for lower electronic states, 2 runs (138 to 155 atoms): 311 to 1,160 s each on 16 vCPUs (AMD EPYC, Intel Xeon).", "optB88-vdW single point on a slab in our DFT code, with a search for lower electronic states, 2 runs (138 to 155 atoms): 112 to 238 s each on 16 vCPUs (AMD EPYC, Intel Xeon).", "RPBE single point on a slab in our DFT code, with a search for lower electronic states, 2 runs (138 to 155 atoms): 99 to 166 s each on 16 vCPUs (AMD EPYC, Intel Xeon).", "searches for saddles and their ends with a learned potential, and not DFT (155 atoms): 14 s on one shared H100.", "rev-vdW-DF2 force constants of an adsorbate by finite differences in our DFT code, 3 runs (155 atoms): 1,747 to 4,612 s each on 16 vCPUs (AMD EPYC, Intel Xeon)."]}